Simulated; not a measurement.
{"formula": "KNaEuTaO5", "space_group": "P4/nmm", "property": "altermagnetism and spin splitting", "method": {"name": "r²SCAN", "program": "dft", "known_error": "Its classing of a given order agreed with a second analysis for all 137 antiferromagnets in our tests, so it is as sure as the calculated order and structure."}, "notes": ["In the calculated order, spins are opposed in all of the Eu–Eu pairs at 4.02 Å and in none at 5.68 Å. The real crystal's pattern can be another.", "The values leave out spin–orbit coupling.", "The remaining notes are on the crystal's structure and ground state.", "r²SCAN puts Eu's filled 4f levels too high, which narrows the gap of a compound of divalent Eu or closes it, and its volume can be 5% too small. It also binds trivalent Eu too weakly, by about 0.6 eV for each Eu atom beyond its usual error, in our test against measurement.", "Beside the open 4f shell of trivalent Ce, Eu or Yb, the gap in r²SCAN usually opens at the 4f levels, and was 4 to 8 times too narrow in our tests on five oxides.", "r²SCAN can choose the wrong magnetic order, or give one to a crystal that really has none."], "caution": "The crystal's structure or ground state is in some doubt; see the notes after the results.", "values": {"is_altermagnet": false, "largest_spin_moment_within_a_sphere_μB": 6.03}, "structure": {"origin_choice": 2, "cell": {"a": 5.683, "c": 8.214}, "sites": [["K", "2a", 0.75, 0.25, 0], ["Na", "2c", 0.25, 0.25, 0.242], ["Eu", "2b", 0.75, 0.25, 0.5], ["Ta", "2c", 0.25, 0.25, 0.7404], ["O", "2c", 0.25, 0.25, 0.9649], ["O", "8j", 0.0185, 0.0185, 0.6693]], "relaxed_in": "r²SCAN", "starting_structure": "a measured one from the Crystallography Open Database"}, "ground_state": {"method": "r²SCAN", "program": "dft", "energy_above_hull_meV_per_atom": 0, "magnetic_order": "antiferromagnetic"}, "notes_on_the_results": {"notes": ["It isn't an altermagnet, since an inversion takes one spin's atoms to the other's, which makes the two spins' bands the same at every k-point. None of the orders that were searched is one.", "The remaining notes are on the crystal's structure and ground state.", "Its Eu has a moment of about 6 μB, which marks it as trivalent, or nearly so. The real trivalent ion has no moment in its ground state, since its orbital moment, which is left out here, cancels its spin. r²SCAN also puts its one empty majority-spin 4f level at or just above the Fermi level, which closes any real gap or makes it far too narrow."]}}